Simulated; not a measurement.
{"formula": "MnP2O7", "space_group": "P-1", "property": "relaxed structure and formation energy", "method": {"name": "r²SCAN+U (U = 1.7 eV on Mn)", "program": "dft", "known_error": "On oxides and halides with a U in our tests, it missed measured formation enthalpies by 0.03 eV per atom and volumes by 1% on average. Its competing phases and elements may have used any of our builds. Put on one zero, their energies agreed within 0.13 meV per atom in nine of ten, but about one magnetic run in fifty ended in another state."}, "notes": ["The hull is built from a list of measured and predicted phases of these elements, in the same method. Most of those were relaxed by a learned potential and then loosely by DFT, which in a few left the potential's cell as it was.", "The energies of the metals with a U, and of O₂, F₂ and Cl₂, each have a shift that is fitted to measured formation enthalpies.", "A label such as P1 counts that element's sites, in the structure's order.", "The formation energy is relative to Mn's fitted energy, black P (measured enthalpies usually start from red P or else from white P, which lies higher) and O₂'s fitted energy.", "In our tests on oxides, the gap in r²SCAN with a U missed measured ones by 0.5 eV on average, and was about as often too wide as too narrow.", "r²SCAN+U can choose the wrong magnetic order, or give one to a crystal that really has none."], "caution": "Some of these results are doubtful; see the notes after them.", "values": {"formation_energy_eV_per_atom": -2.24, "energy_above_hull_meV_per_atom": 9, "band_gap_eV": 2.33, "gap_is_direct": false, "least_direct_gap_eV": 2.4, "density_g_per_cm3": 3.14, "volume_Å3_per_atom": 12.1, "magnetic_order": "ferromagnetic", "kind_of_order_is_decided_in_this_method": false, "net_moment_μB_per_formula_unit": 3.0, "dimensions_of_bonding": 3, "is_polar": false, "nearest_neighbours_Å": {"P–O": 1.51, "Mn–O": 1.87}, "neighbours": {"Mn": "6 O (2 at 1.87, 1 at 1.88 and 3 at 1.89 Å) [MnO₆ octahedron]", "P1 and P2": "4 O at 1.51 to 1.58 Å", "O1, O2, O3, O4, O6 and O7": "1 P at 1.51 to 1.52 Å and 1 Mn at 1.87 to 1.89 Å (P–O–Mn 133 to 145°)", "O5": "2 P at 1.58 Å (149° apart)"}, "lowest_mixture_of_other_formulas": [{"formula": "MnP3O9", "space_group": "Pccn", "share_of_atoms": 0.65, "formation_energy_eV_per_atom": -2.347, "structure_is_from": "the Materials Project"}, {"formula": "MnPO4", "space_group": "P2_1/c", "share_of_atoms": 0.3, "formation_energy_eV_per_atom": -2.34, "structure_is_by_analogy": true}, {"formula": "O2", "share_of_atoms": 0.05}], "energy_above_that_mixture_meV_per_atom": -13}, "structure": {"cell": {"a": 4.831, "b": 6.634, "c": 8.208, "alpha": 113.12, "beta": 89.53, "gamma": 90.6}, "sites": [["Mn", "2i", 0.2454, 0.2762, 0.2378], ["P", "2i", 0.2513, 0.3961, 0.6584], ["P", "2i", 0.2667, 0.0572, 0.8237], ["O", "2i", 0.0535, 0.5441, 0.3116], ["O", "2i", 0.0789, 0.8617, 0.7299], ["O", "2i", 0.3491, 0.3254, 0.4688], ["O", "2i", 0.1533, 0.2178, 0.9998], ["O", "2i", 0.2802, 0.1784, 0.6921], ["O", "2i", 0.436, 0.0086, 0.1632], ["O", "2i", 0.4386, 0.5699, 0.7889]], "relaxed_in": "r²SCAN+U (U = 1.7 eV on Mn)", "before_relaxation": {"source": "a calculated one from the Materials Project", "space_group": "P-1", "cell": {"a": 5.017, "b": 6.309, "c": 8.462, "alpha": 110.34, "beta": 90.15, "gamma": 92.95}, "sites": [["Mn", "2i", 0.2394, 0.2925, 0.2271], ["P", "2i", 0.219, 0.357, 0.6385], ["P", "2i", 0.2955, 0.0628, 0.8431], ["O", "2i", 0.0618, 0.5741, 0.2972], ["O", "2i", 0.0981, 0.8662, 0.8277], ["O", "2i", 0.2364, 0.2753, 0.448], ["O", "2i", 0.2543, 0.2806, 0.9942], ["O", "2i", 0.2585, 0.1283, 0.6773], ["O", "2i", 0.4153, 0.0093, 0.1591], ["O", "2i", 0.4337, 0.5326, 0.7342]]}}, "notes_on_the_results": {"notes": ["DFT reaches this structure both by itself and after a learned potential has taken the relaxation's first steps. No distortion of lower symmetry was looked for, except any that an order of spins or orbitals brings, so the crystal may be unstable against one.", "Another state ties with parallel spins, which are shown by convention.", "The lowest orders that were compared lie within 1 meV per magnetic atom of each other, so in this method the crystal would order only below about 10 K, if at all, unless other pairs of spins couple more strongly.", "The crystal's relaxation moved far from the starting structure.", "Through its 6 O, Mn shares corners with 6 P. Through its 4 O, each P shares corners with 3 Mn and 1 P (P–O–P 149°).", "The crystal lies 9 meV per atom above another structure of this formula, one from the Materials Project in space group P-1 too but with its atoms arranged differently. That structure has a formation energy of −2.249 eV per atom and 11.8 Å³ per atom, and is listed with 20 atoms in its primitive cell. On its own mesh of k-points, that structure's gap is 2.1 eV in r²SCAN+U (a full calculation may find another magnetic order, and a gap that differs by about 1 eV).", "Another structure of this formula, one from the Materials Project in space group P2_1, lies 1 meV per atom above the crystal, which counts as a tie, and has nearly the same volume.", "The magnetic order is undecided, since the lowest states are too close to rank with confidence.", "The gap depends on the order: in r²SCAN+U and on the same k-points, another state, with opposed spins and no net moment, has a gap that is 0.09 eV wider.", "Occupations of the d shells' natural orbitals, out of 1 for each spin, with U = 1.7 eV on Mn: Mn, majority 0.99 × 3, 0.45, 0.44 and minority 0.31, 0.30, 0.14, 0.12 × 2.", "The band gap is indirect, from a point near k = (0.33, −0.33, 0.49) to a point near k = (0.36, −0.4, 0.01). Both edges of the gap belong to the majority spin. The least direct gap within one spin lies at a point near k = (0.27, −0.28, 0.08). Here k is in the reciprocal axes of the conventional cell."]}, "run_times": {"relaxation_and_ground_state": ["The learned potential PET-OMat, first guess at the structure, which DFT may not use (20 atoms): 16 s on 4 vCPUs (AMD EPYC).", "r²SCAN+U single point, 26 runs (spin-polarised): from 5 s (20 atoms, 45 k-points, light settings) to 50 s (20 atoms, 160 k-points) on 16 vCPUs, summing to 7.0 min.", "r²SCAN+U single point (20 atoms, 45 k-points, light settings): 16 s on 4 vCPUs (Intel Xeon).", "r²SCAN+U relaxation, 3 runs (20 atoms, spin-polarised): from 7 s (24 k-points, 2 steps) to 27 s (24 k-points, 10 steps) on 16 vCPUs (Intel Xeon), summing to 53 s.", "r²SCAN+U single point with band energies, 3 runs (20 atoms, 160 k-points, spin-polarised): from 20 s (bands at 156 k-points) to 37 s (bands at 45 k-points) on 16 vCPUs, summing to 85 s.", "Together these used 2.5 vCPU-hours."]}}